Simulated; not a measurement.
{"formula": "MgRh3In2", "space_group": "P4/mmm", "property": "optical response and colour of a metal", "method": {"name": "r²SCAN", "program": "dft", "known_error": "In our tests on 21 metals, its reflectance near 633 nm missed the measured one by 4 percentage points in the median, but by 19 to 28 in copper, TiN and AuAl₂, and in an earlier test by 38 in VN."}, "notes": ["The spectrum is that of independent particles, without local fields or spin–orbit coupling. The free electrons' damping isn't calculated, but taken as 0.1 eV. The transitions between bands are smeared by 0.1 eV, and their lifetimes, which would smooth peaks and dips, are left out.", "A reflectance is a flat surface's at normal incidence, and the colour is that of its mirror reflection in daylight. They and ε are means over polarisations. The film is free-standing and has that mean ε, and the sunlight is AM1.5G. The sphere is far smaller than the wavelength, and a value for a range is a mean over photon energy.", "The lowest plasmon is taken as the first energy at which ε₁ rises through zero with an ε₂ under 2, or under 5 if that zero is sharp. The strongest peak of energy loss can lie far higher. Over 8 eV ε₁ often grazes zero, so the plasmon can be many eV wide, and another zero could have counted. Its energy hasn't been tested against measurement."], "values": {"unscreened_plasma_energy_of_free_electrons_eV": 4.58, "least_unscreened_plasma_energy_over_polarisations_eV": 4.2, "polarisation_of_plasmon_and_onset": "across c", "lowest_plasmon_eV": 13.39, "interband_onset_eV": null, "reflectance_percent": {"450 nm": 50, "550 nm": 53, "633 nm": 54, "650 nm": 54}, "permittivity_at_633_nm": {"ε1": -1.5, "ε2": 19}, "interband_ε2": {"0.5 eV": 28, "0.75 eV": 23, "1 eV": 26, "1.25 eV": 25, "1.5 eV": 23, "2 eV": 18, "3 eV": 9.7, "5 eV": 9.0}, "plasmonic_quality_−ε1/ε2_at_633_nm": 0.08, "colour_CIELAB": {"L*": 78, "a*": 0, "b*": 3, "C*": 3}, "sunlight_absorbed_by_an_opaque_piece_percent": 44, "daylight_through_a_10_nm_film_percent": 27, "width_of_hyperbolic_range_eV": 0.0, "absorption_of_a_small_sphere_in_water_um2_per_um3": {"400 to 700 nm": 20, "700 to 1350 nm": 6.0}, "mean_interband_ε2_from_800_to_2500_nm": 25}, "structure": {"cell": {"a": 3.175, "c": 9.453}, "sites": [["Mg", "1a", 0, 0, 0], ["Rh", "1d", 0.5, 0.5, 0.5], ["Rh", "2h", 0.5, 0.5, 0.1637], ["In", "2g", 0, 0, 0.3272]], "relaxed_in": "r²SCAN", "starting_structure": "a calculated one from the Alexandria database"}, "ground_state": {"method": "r²SCAN", "program": "dft", "energy_above_hull_meV_per_atom": 40, "magnetic_order": "none"}, "notes_on_the_results": {"notes": ["The free electrons' plasma energy is 4.58 eV (4.8 across c and 4.2 along c). The plasmon is given for light polarised across c, where the crystal conducts best. That polarisation's ε₁ first rises through zero at 3.75 eV, but with an ε₂ of 6.1 that is too damped to count as a plasmon. The lowest zero that is sharp, or has little loss, is the plasmon at 13.39 eV.", "Up to 8 eV, the mean ε₂ of the transitions between bands has local peaks of 9.4 at 5.2 eV and 7.3 at 7.1 eV. For light polarised across c, the ε₂ of the transitions between bands is already over 1 at 0.3 eV, the lowest energy that is looked at, so no onset is given. A clear window, in which it stays under 1 just above the plasmon, is looked for only where the plasmon lies under 5 eV.", "At 633 nm, depending on the polarisation, it reflects 54% across c and 56% along c, a contrast of 2 points.", "Between 0.5 and 5 eV, a small sphere of it in water absorbs with its most prominent peak at 3.68 eV, where its cross-section for each volume is 49 μm² per μm³ and ε is −0.29 + 6.3i. The sphere's plasmon needs ε₁ near −3.5 and a small ε₂.", "From 7.20 eV to 7.65 eV, ε₁ is negative for one polarisation and positive for another, and that is the widest of several such stretches. But to count as hyperbolic it has to be larger in size than ε₂ in both, and no such range is 0.05 eV wide. Within that stretch it comes nearest at 7.36 eV, where ε is −0.71 + 6.8i across c and 0.97 + 6.2i along c.", "The remaining notes are on the crystal's structure and ground state.", "The crystal lies 40 meV per atom above another structure of this formula, one built by analogy with a form of ScRh₃In₂, in space group P-3m1."]}, "run_times": {"this_property": ["r²SCAN single point with independent-particle optics (6 atoms, 588 k-points, 147-point k-mesh for the optics, 90 bands, k·p interpolation between the k-points): 46 s on 4 vCPUs (Intel Xeon)."]}}